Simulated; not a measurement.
{"property": "core-level binding energies and their shifts (XPS)", "surface": "bare cubic TaN(100), distorted", "species": "O2 (oxygen), adsorbed whole. 2 of its O are each bonded to 1 Ta of the surface.", "structure_from": "r²SCAN+rVV10 in our DFT code relaxed it, after a search with a learned potential. It's the lowest structure found in which the adsorbate stays whole, but the search also met a lower product of a reaction. In that functional it lies at -4.04 eV from the clean slab and the free adsorbate.", "series": ["Core levels after adsorption of light diatomic gases on bare cubic TaN(100), distorted, changing the molecule", "Core levels after adsorption of oxidants on bare cubic TaN(100), distorted, changing the oxidant", "Core levels after adsorption of O2 on the bare (100) faces of cubic nitrides and carbides, changing the compound"], "slab": "The slab was cut from the bulk crystal, with 3 atomic layers. The lowest is held at the bulk's places. The best arrangements from annealing with the learned potential PET-MAD-S were at most 0.01 eV lower in DFT. Here its cell has 48 Ta, 48 N and 2 O in all, on 1.54 nm², which makes 0.65 of the added species per nm². Real cubic TaN has vacancies. This perfect, thin slab distorts, which lifts one top N in four and lowers the energy by about 0.17 eV for each top Ta. That pattern is this cell's, not a measured one, and an adsorbate can change it. The clean face is metastable, as a rearranged form of a slab of 64 atoms lies about 0.9 eV lower in r²SCAN+rVV10.", "definition": "A binding energy is the energy that takes one electron out of that atom's core shell, with the other electrons relaxed and the nuclei held, as in the main line of an X-ray photoelectron spectrum (XPS). It counts from the Fermi level. For a shift from a gas, the clean face's work function is added. A shift is this line less the other, so that a positive one is a higher binding energy. Its initial-state part is the change in the depth of the shell's Kohn–Sham level without a hole, and its final-state part is the rest, which is negative where the hole is better screened. Satellites, multiplets and vibrations are left out.", "method": "Plane-wave PAW DFT in VASP 6.6.1, in r²SCAN, RPBE and PBEsol, all on that one structure, with a cutoff of 450 eV, real-space projectors, Gaussian smearing of 0.15 eV, a Γ-centred 3×3 mesh, and the Coulomb kernel cut off across the vacuum. The PAW files are Ta_pv, N_GW and O. Each energy is the difference of two self-consistent total energies, with and without the hole (ΔSCF). The hole is spherical and has no spin, and the rest of the core is frozen. The runs have no spin. The electron goes to the Fermi level. Our own classical correction, for a charge and its mirror image with the calculated dipole, takes out the repulsion of the hole's periodic images. Charges are Bader's, from critic2, and count the hole's own. They're only a rough guide to a shift, since a hole makes its atom's basin swell, and the border between two atoms of one element moves easily. So a species' gain of Bader electrons overstates what the hole draws from the slab, most of all where its atom is bonded to the surface. A bond here is a distance within about 0.4 Å of the sum of two covalent radii.", "scale": "The calculation gives only differences, so each functional is made to match one measured line of each element, which no shift depends on: O 1s at 539.9 eV in H2O gas (as given by Ozaki et al., 2016); Ta 4f7/2 at 21.6 eV from the Fermi level in tantalum (as given by the X-Ray Data Booklet); N 1s at 405.52 eV in NH3 gas (as given by Jana and Herbert, 2023).", "known_errors": "Our lab check was on faces of metals, clean and with atoms or small molecules. r²SCAN missed 19 measured shifts of the substrate's own top atoms by 0.07 eV on average, or 20% of their mean size (RPBE by 0.06 eV and PBEsol by 0.06 eV), and by 0.1 at most, and had the right sign in 15 of the 15 of 0.2 eV or more. It missed 34 binding energies by 0.20 eV on average, or 0.05% (RPBE by 0.26 eV and PBEsol by 0.27 eV), and by 0.7 at most. In a change of those from one species or surface to another it missed by 0.29 eV, or 23% of the changes' mean size. That met our own marks. It had no case like this one, with such a species on this sort of substrate, so these values' errors may be larger. The scale of Ta is set in a metallic crystal, and carries over to other materials less well. On such scales r²SCAN's binding energies of gases were off from measurements by -0.1 to +0.1 eV for Sn, -1.2 to -0.3 eV for Ti, -1.1 to -0.3 eV for Cr, +0.3 to +0.4 eV for Fe and +0.2 to +0.9 eV for Co (at most 0.3%), and no other element was tested. A distance between such a line and another element's has that error too, and shifts between like compounds should be surer. On the molecules by which we chose the PAW files, r²SCAN's shifts differed on average from those of all-electron PySCF, whose whole core relaxes, by 0.03 eV for O (2%; 8 molecules; 0.05 eV in the final-state part alone), 0.19 eV for Ta (6%; 3 molecules; 0.07 eV in the final-state part alone) and 0.04 eV for N (1%; 8 molecules; 0.02 eV in the final-state part alone). In tests on Al, Cu or Ru, a line moved by 0.02 eV on average and 0.07 at most with the holes twice as far apart, at the same coverage (6 holes, in PBEsol); by 0.01 eV on average and 0.02 at most with a finer k-mesh (6 holes, in PBEsol); by 0.04 eV on average and 0.14 at most with a cutoff of 600 eV and exact projectors (6 holes, in r²SCAN). At the top of a tall species the holes' distance moved one by 0.11 eV. No thicker slab of a metal was tested. No shift of a surface species from a free molecule was checked against measurements, and such a one also has the error of the face's vacuum level. The lines are for this coverage, and include the field of the species in the other cells. In three PBEsol tests outside metals, a quarter of the coverage moved a line by 0.14 to 0.37 eV, or 14 to 27% of the species' change to the vacuum level. A line also depends on its structure: bonds 0.02 Å shorter moved one molecule's Hf 4f by 0.22 eV.", "substrate": {"about": "Its own lines are of a hole in a supercell of 128 atoms of the bulk crystal, at the slab's calculated lattice. The scales' crystals have lattices of their own, so even a pure metal's line can differ a little from the one that sets its scale.", "doubt": "Ta's levels in the clean slab's middle lie 0.8 eV higher than the bulk's, from the Fermi level in r²SCAN. So the slab is probably too thin, or too distorted, and its lines and shifts may be off by as much.", "binding_energy_eV": {"Ta 4f7/2": {"r²SCAN": 24.02, "RPBE": 23.92, "PBEsol": 23.89}, "N 1s": {"r²SCAN": 398.42, "RPBE": 398.45, "PBEsol": 398.64}}, "clean_face's_work_function_eV": {"r²SCAN": 3.28, "RPBE": 3.18, "PBEsol": 3.49}, "work_function_with_the_species_in_r²SCAN_eV": 3.75}, "lines": [{"line": "O 1s", "atom": "O1", "which_is": "O in O2, bonded to O, and to Ta of the surface", "atoms_like_it_with_itself": 2, "bond_lengths_ang": {"O": [1.46], "surface Ta": [1.98]}, "height_over_the_clean_face's_outermost_heavy_atom_ang": 1.4, "binding_energy_eV": {"r²SCAN": 530.89, "RPBE": 530.87, "PBEsol": 531.0}, "shifts": [{"from": "free H2O's O bonded to 2 H", "eV": {"r²SCAN": -5.73, "RPBE": -5.85, "PBEsol": -5.41}, "initial-state_part_in_r²SCAN_eV": 0.29, "final-state_part_in_r²SCAN_eV": -6.02}], "in_r²SCAN": {"bader_charge_without_and_with_the_hole_e": [-0.58, -0.44], "species'_gain_of_bader_electrons_with_the_hole": 0.84, "correction_for_the_hole's_images_already_included_eV": 0.0}}, {"line": "Ta 4f7/2", "atom": "Ta2", "which_is": "surface Ta bonded to 5 N, and to O of the species", "atoms_like_it_with_itself": 2, "bond_lengths_ang": {"N": [2.19, 2.22, 2.23, 2.36, 2.36], "species O": [1.98]}, "height_over_the_clean_face's_outermost_heavy_atom_ang": -0.5, "binding_energy_eV": {"r²SCAN": 23.93, "RPBE": 23.76, "PBEsol": 23.71}, "shifts": [{"from": "the substrate's own line", "eV": {"r²SCAN": -0.09, "RPBE": -0.16, "PBEsol": -0.18}, "initial-state_part_in_r²SCAN_eV": -0.23, "final-state_part_in_r²SCAN_eV": 0.14}], "in_r²SCAN": {"bader_charge_without_and_with_the_hole_e": [2.04, 1.57], "correction_for_the_hole's_images_already_included_eV": 0.0}}], "agreement_of_the_functionals": {"shifts_whose_sign_they_agree_on": 1, "shifts_whose_sign_they_disagree_on": 0, "other_shifts_within_0.1_eV_of_zero_in_one_or_more": 1, "their_mean_span": "0.27 eV, or 9% of the shifts' mean size"}, "clean_face's_top_atoms'_binding_energies_in_r²SCAN_eV": ["Ta bonded to 5 N, 0.7 Å deep: 23.85"], "structure": {"about": "In Å, with z along the outward normal. The atoms with lines are numbered, and the rest of the species and the slab's nearest atoms follow.", "cell_ang": [[12.409, 0.0, 0.0], [0.0, 12.409, 0.0], [0.0, 0.0, 17.0]], "atoms": ["O1 0.00 0.00 0.00", "Ta2 0.16 2.13 -1.86", "O 0.00 1.46 0.00", "Ta 0.16 -0.67 -1.86", "N 1.85 0.73 -1.80", "N 1.60 3.82 -1.72", "N -1.55 0.74 -2.08", "N 0.09 2.46 -4.19", "N -1.48 3.83 -1.92", "Ta 1.45 0.74 -4.03", "Ta 3.16 2.35 -2.11", "Ta -1.29 0.74 -4.21", "Ta 1.78 3.83 -4.07", "Ta -3.13 2.39 -2.08", "N 1.60 -2.36 -1.73", "Ta -1.59 3.83 -4.17", "Ta 0.22 5.49 -2.05", "N -1.47 -2.36 -1.93"]}, "run_times": ["the ground state of a slab in VASP, in PBEsol and then RPBE and then r²SCAN (98 atoms): 1,383 s on 16 vCPUs (Intel Xeon).", "a core hole of a slab in VASP, in PBEsol and then RPBE and then r²SCAN, 2 runs (98 atoms): 1,662 to 2,068 s each on 16 vCPUs (Intel Xeon)."]}